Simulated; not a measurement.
{"conductor": "Nb (bcc)", "space_group": "Im-3m (229)", "shape": "a free-standing (100) film", "atoms_in_the_bare_cut's_repeat": "Nb7", "nominal_thickness_nm_at_r²SCAN's_lattice": 1.16, "series": ["The (100) films of Nb (bcc)", "Conductors' bare films of about 1.15 nm in thickness"], "about": "The ballistic conductance counts the channels that are open along the current, with the atoms at rest. It's the most that this perfect periodic structure could pass, with ideal contacts, and isn't a resistivity: a real line conducts far less once it's longer than a mean free path, and roughness can scatter its surface's states most.", "method": "Plane-wave PAW DFT in VASP, in r²SCAN, PBEsol, RPBE and PBEsol+SOC, at 450 eV, with the datasets Nb_pv, about 15 Å of vacuum and no dipole correction. The structure is r²SCAN's, and in PBEsol and RPBE it's scaled evenly to that method's own bulk volume, without being relaxed again. PBEsol+SOC adds spin–orbit coupling to PBEsol's converged potential, without further self-consistency. The self-consistent run, which gives the work function, has a Gaussian smearing of 0.06 eV, and k-points that span 60 Å or more. In its fixed potential we took the bands and their slopes at 817 k-points in r²SCAN, on a mesh that is 3 times as fine near the Fermi level. Our own script then continued each level linearly across its cell of that mesh, found the chemical potential at 300 K, and averaged the number of open channels over the electrons' energies. The bulk's values are calculated likewise, along the same direction. The nominal thickness is that of a layer that holds the conductor's atoms at the bulk's mean volume for an atom. The excess energy is at 0 K, over as much of the bulk crystal as its atoms make. 1 fΩ m² is 10⁻¹⁵ Ω m², and one quantum is 77.5 µS.", "structure_found_by": "It's a flat cut through the crystal. It keeps r²SCAN's bulk lattice along its plane, in the shortest repeat. PBEsol relaxed all its atoms, both as cut and from a shaken start with no symmetry. The shaken one ended no lower, to within 4 meV, so r²SCAN then relaxed the other. Longer repeats and other packings weren't searched, so it needn't be the lowest form, and a real film might reconstruct or break up. r²SCAN's relaxation has 0.1 eV of smearing, and k-points that span 40 Å or more. With those it also tried a start with parallel moments and one with mixed signs. No moment of 0.1 μB stayed that lowers the cell by 3 meV, so the final runs start with no spin.", "tests": "Our sums gave free electrons' exact conductance within 1% in one, two and three dimensions, but they can miscount at a node or a small gap, usually upwards, unless the mesh there is very fine. Several metals' bulk conductances are within about 1% of those that a second code, our DFT code, gave by another method, and CoSi's and CuAl2's within 3%. A finer mesh moved most tested bulks' by at most about 1%. In seven films, of Cu, Ru, Mo, NiAl, MoP, CoSi and NbAs, a cutoff of 600 eV, 5 Å more vacuum, denser k-points or a finer mesh for the bands moved r²SCAN's conductance by at most 1.1%, its excess energy by 0.4% and its work function by 0.03 eV (0.7%). ", "lab_check": "The conductance hasn't been checked against measurements. The work functions missed our check, on 24 clean faces of ten elements, in films of 1.5 nm or more, against Derry, Kern and Worth's recommended values (as arXiv:1902.07811 quotes them). On average r²SCAN's were 0.28 eV (5.9%) off, PBEsol's 0.20 eV (4.2%) and RPBE's 0.41 eV (8.7%), mostly too low, where our mark was 5%. Their changes between faces were 38 to 43% off, against a mark of 35%, though about 89% had the right sign.", "results": {"r²SCAN": {"ballistic_conductance_along": {"[001]": {"in_quanta_of_2e2_over_h_per_nm_of_width": 17.7, "per_area_of_the_cross_section_per_fOhm_m2": 1.18, "the_bulk's_per_fOhm_m2": 1.91, "over_the_bulk's": 0.617, "quanta_with_the_chemical_potential_shifted_by_eV": {"-0.2": 19.0, "-0.1": 19.5, "+0.1": 14.7, "+0.2": 13.9}, "conductivity_over_the_bulk's_if_all_states_had_one_lifetime": 0.491}, "[011]": {"in_quanta_of_2e2_over_h_per_nm_of_width": 17.1, "per_area_of_the_cross_section_per_fOhm_m2": 1.14, "the_bulk's_per_fOhm_m2": 1.85, "over_the_bulk's": 0.616, "quanta_with_the_chemical_potential_shifted_by_eV": {"-0.2": 17.9, "-0.1": 18.8, "+0.1": 14.1, "+0.2": 13.4}, "conductivity_over_the_bulk's_if_all_states_had_one_lifetime": 0.491}}, "density_of_states_at_the_chemical_potential_per_eV_and_atom_of_the_conductor": 1.07, "the_bulk's_density_of_states": 1.43, "work_function_eV": 3.49, "excess_energy_eV_per_atom": 0.483, "excess_energy_per_nominal_surface_J_m2": 2.46}, "PBEsol": {"lengths_scaled_by": 0.9894, "ballistic_conductance_along": {"[001]": {"in_quanta_of_2e2_over_h_per_nm_of_width": 17.9, "per_area_of_the_cross_section_per_fOhm_m2": 1.21, "the_bulk's_per_fOhm_m2": 1.98, "over_the_bulk's": 0.612, "quanta_with_the_chemical_potential_shifted_by_eV": {"-0.2": 19.1, "-0.1": 19.9, "+0.1": 15.3, "+0.2": 15.4}, "conductivity_over_the_bulk's_if_all_states_had_one_lifetime": 0.47}, "[011]": {"in_quanta_of_2e2_over_h_per_nm_of_width": 17.2, "per_area_of_the_cross_section_per_fOhm_m2": 1.16, "the_bulk's_per_fOhm_m2": 1.91, "over_the_bulk's": 0.604, "quanta_with_the_chemical_potential_shifted_by_eV": {"-0.2": 18.1, "-0.1": 19.0, "+0.1": 14.5, "+0.2": 14.6}, "conductivity_over_the_bulk's_if_all_states_had_one_lifetime": 0.47}}, "density_of_states_at_the_chemical_potential_per_eV_and_atom_of_the_conductor": 1.09, "the_bulk's_density_of_states": 1.44, "work_function_eV": 3.62, "excess_energy_eV_per_atom": 0.507, "excess_energy_per_nominal_surface_J_m2": 2.64}, "RPBE": {"lengths_scaled_by": 1.0061, "ballistic_conductance_along": {"[001]": {"in_quanta_of_2e2_over_h_per_nm_of_width": 17.5, "per_area_of_the_cross_section_per_fOhm_m2": 1.16, "the_bulk's_per_fOhm_m2": 1.89, "over_the_bulk's": 0.614, "quanta_with_the_chemical_potential_shifted_by_eV": {"-0.2": 18.7, "-0.1": 19.5, "+0.1": 14.7, "+0.2": 14.8}, "conductivity_over_the_bulk's_if_all_states_had_one_lifetime": 0.483}, "[011]": {"in_quanta_of_2e2_over_h_per_nm_of_width": 16.9, "per_area_of_the_cross_section_per_fOhm_m2": 1.12, "the_bulk's_per_fOhm_m2": 1.83, "over_the_bulk's": 0.612, "quanta_with_the_chemical_potential_shifted_by_eV": {"-0.2": 17.6, "-0.1": 18.7, "+0.1": 14.2, "+0.2": 14.2}, "conductivity_over_the_bulk's_if_all_states_had_one_lifetime": 0.483}}, "density_of_states_at_the_chemical_potential_per_eV_and_atom_of_the_conductor": 1.16, "the_bulk's_density_of_states": 1.55, "work_function_eV": 3.36, "excess_energy_eV_per_atom": 0.431, "excess_energy_per_nominal_surface_J_m2": 2.17}, "PBEsol+SOC": {"lengths_scaled_by": 0.9894, "ballistic_conductance_along": {"[001]": {"in_quanta_of_2e2_over_h_per_nm_of_width": 17.7, "per_area_of_the_cross_section_per_fOhm_m2": 1.19, "the_bulk's_per_fOhm_m2": 1.97, "over_the_bulk's": 0.603, "quanta_with_the_chemical_potential_shifted_by_eV": {"-0.2": 19.1, "-0.1": 19.7, "+0.1": 14.7, "+0.2": 14.5}, "conductivity_over_the_bulk's_if_all_states_had_one_lifetime": 0.457}, "[011]": {"in_quanta_of_2e2_over_h_per_nm_of_width": 16.9, "per_area_of_the_cross_section_per_fOhm_m2": 1.14, "the_bulk's_per_fOhm_m2": 1.91, "over_the_bulk's": 0.595, "quanta_with_the_chemical_potential_shifted_by_eV": {"-0.2": 18.0, "-0.1": 18.8, "+0.1": 14.0, "+0.2": 13.5}, "conductivity_over_the_bulk's_if_all_states_had_one_lifetime": 0.457}}, "density_of_states_at_the_chemical_potential_per_eV_and_atom_of_the_conductor": 1.11, "the_bulk's_density_of_states": 1.45}}, "agreement_on_the_conductance_per_area": {"[001]": {"range_across_methods_as_percent_of_their_mean": 4, "it_is": "below the bulk's in every method"}, "[011]": {"range_across_methods_as_percent_of_their_mean": 3, "it_is": "below the bulk's in every method"}}, "inside_the_film": {"about": "In r²SCAN. The shares of the conductance along [001] weigh each state by its projections on the atoms' spheres, which favour d orbitals.", "layers": 7, "spacings_of_the_top_layers_in_the_bulk_and_here_A": [[1.66, 1.447], [1.66, 1.676], [1.66, 1.668]], "percent_of_the_conductance_by_layer_from_the_top": [["Nb", 15.6], ["Nb", 11.2], ["Nb", 13.4], ["Nb", 19.6], ["Nb", 13.4], ["Nb", 11.2], ["Nb", 15.6]]}, "structure_in_r²SCAN": {"repeat_A": [[3.3199, 0.0, 0.0], [0.0, 3.3199, 0.0]], "currents'_directions": {"[001]": [1.0, 0.0, 0.0], "[011]": [0.707, -0.707, 0.0]}, "atoms_A": [["Nb", 0.0, 0.0, 7.708], ["Nb", 1.66, 1.66, 9.156], ["Nb", 0.0, 0.0, 10.832], ["Nb", 1.66, 1.66, 12.5], ["Nb", 0.0, 0.0, 14.168], ["Nb", 1.66, 1.66, 15.844], ["Nb", 0.0, 0.0, 17.292]]}, "run_times": ["r²SCAN relaxation of a bulk crystal, in VASP, 2 runs (1 atoms): 17 to 34 s each on 16 vCPUs (AMD EPYC).", "r²SCAN bands of a bulk crystal, in VASP (1 atoms): 292 s on 16 vCPUs (Intel Xeon).", "PBEsol relaxation of a bulk crystal, in VASP, 2 runs (1 atoms): 4 to 11 s each on 16 vCPUs (AMD EPYC).", "PBEsol bands of a bulk crystal, in VASP (1 atoms): 96 s on 16 vCPUs (AMD EPYC).", "RPBE relaxation of a bulk crystal, in VASP, 2 runs (1 atoms): 6 to 15 s each on 16 vCPUs (AMD EPYC, Intel Xeon).", "RPBE bands of a bulk crystal, in VASP (1 atoms): 129 s on 16 vCPUs (AMD EPYC).", "PBEsol bands with spin–orbit coupling of a bulk crystal, in VASP (1 atoms): 426 s on 16 vCPUs (AMD EPYC).", "PBEsol relaxation of a film, in VASP, 2 runs (7 atoms): 121 to 628 s each on 16 vCPUs (AMD EPYC, Intel Xeon).", "r²SCAN relaxation of a film, in VASP (7 atoms): 466 s on 16 vCPUs (AMD EPYC).", "r²SCAN single point of a film, in VASP, 2 runs (7 atoms): 531 to 591 s each on 16 vCPUs (AMD EPYC).", "r²SCAN bands of a film, in VASP (7 atoms): 2,591 s on 16 vCPUs (AMD EPYC).", "r²SCAN single point of a bulk crystal, in VASP (1 atoms): 32 s on 16 vCPUs (AMD EPYC).", "PBEsol bands of a film, in VASP (7 atoms): 1,871 s on 16 vCPUs (Intel Xeon).", "PBEsol single point of a bulk crystal, in VASP (1 atoms): 16 s on 16 vCPUs (AMD EPYC).", "RPBE bands of a film, in VASP (7 atoms): 1,337 s on 16 vCPUs (Intel Xeon).", "RPBE single point of a bulk crystal, in VASP (1 atoms): 17 s on 16 vCPUs (AMD EPYC).", "PBEsol bands with spin–orbit coupling of a film, in VASP (7 atoms): 6,661 s on 16 vCPUs (AMD EPYC)."]}